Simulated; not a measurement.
{"step": "SiH3N(CH3)2* → N(CH3)2* + SiH3*", "face": "Mo₅Si₃(110)", "about": "Part of a network of reactions for the thermal atomic layer deposition of Mo5Si3 on itself. The slab was cut from the crystal at rev-vdW-DF2's lattice (a = 9.661, c = 4.905 Å), and is 6.8 Å thick, with its lowest 39% of atoms held and Si outermost. In rev-vdW-DF2 it had the lowest surface energy of 18 endings of 3 low-index faces that aren't polar, each in its smallest cell, at chemical potentials midway between those of the film's equilibria with its two neighbouring solids. In rev-vdW-DF2's tests of this slab with Cl, CO and an adatom, a finer k-mesh than the energies' moved an energy of adsorption by up to 0.01 eV (0.7%), a wider cell (where the site was the same) by 0.010 eV (0.5%), and more held layers by 0.11 eV (5.8%), where the percentages are of those energies' mean size.", "method": "Plane-wave PAW DFT in our DFT code. rev-vdW-DF2 made the structures and vibrations, from starts that learned potentials proposed, and r²SCAN+rVV10, optB88-vdW and RPBE are single points on those structures. optB88-vdW is close kin to rev-vdW-DF2, so their agreement shows little, and RPBE has no dispersion, so it binds large fragments too weakly. A star marks what is adsorbed. Each fragment is alone in its cell on a clean face, where a film that grows is crowded and rough. Energies are electronic, with no zero-point energy unless they say so. The slab is Mo30Si24, with its lowest 21 atoms held, in a cell of 1.01 nm² by 25 Å, with a dipole correction. Its k-mesh is 2×2 shifted for structures and 3×3 for energies, which are extrapolated from a Gaussian smearing of 0.2 eV. Each energy had a search for lower electronic states. rev-vdW-DF2's also tested for a magnet, and the other methods have spin only where it found one. Wavenumbers are with the slab held still, so by the reduced mass the stretch of a bond to one of its atoms is too low, by up to about half where that atom is much the lighter. Reactants and products are each at their lowest found, and apart, from runs that aren't among those timed here. For a metal complex that any cycle doses, a whole silane, H2, O2, O3 and N2O, that is only among the forms in which it lands from the gas. Free molecules and solids were relaxed in rev-vdW-DF2 too, in cells and meshes of their own, and each method has one cutoff for them and the slab. Atoms count as bonded within 1.22 times the sum of their covalent radii plus 0.1 Å, and hollows of different stacking aren't told apart.", "search": "The learned potential PET-MAD began 18 scans and 40 guesses with the bonds half made, and refined the lowest, which it also tried at 24 other places. Another learned potential climbed from 32 copies of the lowest tops. DFT tried 2 of the lowest paths, and a lower one may exist. Moves between sites and conformers are taken to be faster than the step. One calculator jumped between all these structures, which is the likely cause of any warning on its trajectory's energy.", "known_errors": ["Against 15 barriers of small molecules on Ru, Rh, Ir and NiAl, derived from measurements (three are those of functionals that match molecular beams, one of them RPBE), the mean absolute error was 0.41 eV (46% of the mean size) in rev-vdW-DF2, 0.50 (55%) in r²SCAN+rVV10, 0.35 (39%) in optB88-vdW and 0.16 (18%) in RPBE. On average rev-vdW-DF2 put the 7 from the gas 0.56 eV (77%) too low, the 5 splittings on the surface 0.29 eV (31%) too low and the 3 recombinations 0.28 eV (22%) too high. In rev-vdW-DF2, 29 differences between them of over 0.2 eV (0.87 on average) were 58% off, and 86% had the right sign. So rev-vdW-DF2 missed our pass mark (0.2 eV and 25%, with differences under 50% off and 85% right in sign). RPBE met it. Trends between faces are barely tested. No measured case had a halogen, a precursor or a large ligand, or was on Mo or a silicide.", "A random 162 steps were searched again on PET-MAD alone, about three times as hard and from another seed. In rev-vdW-DF2 its top was over 0.1 eV lower (about 14% of a typical barrier) in 24, and that much higher in 11. Only 10 of the lower ones were converged saddles that lead to the products, and those were at most 0.5 eV lower.", "As a test of the program alone, VASP made r²SCAN+rVV10 single points on the same structures for 1099 steps of smaller fragments without spin. Its barriers differed from our DFT code's by a mean 0.004 eV (0.6% of their mean size), and by at most 0.03."], "outcome": "The top is a saddle that was converged on DFT's forces, with a negative curvature along its mode. DFT relaxations from its two sides gave the structures before and after it. Those could stop at 0.05 eV/Å, so either may be a shelf and no true minimum.", "top_above_the_reactants_eV": {"rev-vdW-DF2": 0.52, "r²SCAN+rVV10": 0.58, "optB88-vdW": 0.49, "RPBE": 0.64, "range": "0.15 eV, 27% of their mean size (0.09 eV without RPBE)"}, "top_above_the_free_molecule_eV": {"rev-vdW-DF2": -0.98, "r²SCAN+rVV10": -1.06, "optB88-vdW": -0.92, "RPBE": 0.11, "range": "1.17 eV, 152% of their mean size (0.14 eV without RPBE)", "signs": "differ, but only by RPBE's"}, "reaction_energy_eV": {"rev-vdW-DF2": -0.88, "r²SCAN+rVV10": -0.83, "optB88-vdW": -0.94, "RPBE": -0.58, "range": "0.36 eV, 45% of their mean size (0.11 eV without RPBE)", "signs": "agree"}, "rates": {"about": "By transition-state theory, at kT/h over the highest in free energy of the top and the two sides, with no tunnelling, diffusion or count of equivalent paths. Where two fragments meet, a constant is per site, and is to be multiplied by both coverages. The adsorbate's atoms vibrate harmonically on a rigid slab, with imaginary modes and those under 50 cm⁻¹ raised to that, which understates the entropy of what is loosely bound.", "°C": [200, 300, 400], "forward": {"rev-vdW-DF2_zero_point_change_to_the_top_eV": 0.01, "rev-vdW-DF2_prefactor_over_the_top_at_300_°C_per_s": "4.0e+11", "log10_rate_constant_per_s": {"rev-vdW-DF2": [6.0, 7.0, 7.7], "r²SCAN+rVV10": [5.3, 6.4, 7.2], "optB88-vdW": [6.3, 7.2, 7.9], "RPBE": [4.7, 5.9, 6.7], "range": [1.6, 1.3, 1.2], "range_without_RPBE": [1.0, 0.8, 0.7]}}, "backward": {"rev-vdW-DF2_zero_point_change_to_the_top_eV": 0.0, "rev-vdW-DF2_prefactor_over_the_top_at_300_°C_per_s": "3.5e+12", "log10_rate_constant_per_s": {"rev-vdW-DF2": [-2.3, 0.3, 2.1], "r²SCAN+rVV10": [-2.5, 0.1, 2.0], "optB88-vdW": [-2.6, 0.0, 1.9], "RPBE": [-0.4, 1.8, 3.4], "range": [2.2, 1.8, 1.5], "range_without_RPBE": [0.3, 0.3, 0.2]}}, "from_the_gas": {"about": "Of an ideal gas that is trapped at every collision, and then either leaves or takes this step, on 15 sites a nm².", "collisions_per_site_and_s_at_10_Pa": [9300.0, 8500.0, 7800.0], "log10_chance_per_collision": {"rev-vdW-DF2": [0.0, 0.0, 0.0], "r²SCAN+rVV10": [0.0, 0.0, 0.0], "optB88-vdW": [0.0, 0.0, -0.1], "RPBE": [-7.5, -7.2, -6.9], "range": [7.5, 7.2, 6.9], "range_without_RPBE": [0.0, 0.0, 0.1]}}}, "in_rev-vdW-DF2": {"apart": {"SiH3N(CH3)2*": "Si to 2 Mo; H to 1 Mo (×2)", "N(CH3)2*": "N to 2 Mo", "SiH3*": "Si to 2 Mo; H to 1 Mo"}, "along_the_path": {"before": {"eV_against_the_top_on_the_structures_mesh": -0.03, "parting_N5–Si10_Å": 2.1, "bonded": "N to 1 Si; Si to 1 Mo and 1 Si; H to 1 Mo"}, "top": {"eV_against_the_top_on_the_structures_mesh": 0.0, "parting_N5–Si10_Å": 2.43, "bonded": "N to 1 Si; Si to 1 Mo and 1 Si; H to 1 Mo"}, "after": {"eV_against_the_top_on_the_structures_mesh": -0.34, "parting_N5–Si10_Å": 3.85, "bonded": "N to 1 Si; Si to 1 Mo and 1 Si; H to 2 Mo"}}, "at_the_top": {"bonds_to_the_slab_Å": {"N5–Si(s)": [1.86], "Si10–Si(s)": [2.34], "Si10–Mo(s)": [2.78], "H13–Mo(s)": [1.86]}, "own_bonds_Å": {"C1–N5": 1.47, "N5–C6": 1.47, "Si10–H11": 1.49, "Si10–H12": 1.5, "Si10–H13": 1.71}, "bader_charge_e": -0.67, "bader_charges_e": {"C1": 0.3, "N5": -1.35, "C6": 0.3, "Si10": 1.83}, "work_function_eV": {"clean": 4.92, "with_it": 4.11}, "d_band_centre_of_the_bonded_atoms_when_clean_eV": -0.32, "largest_move_of_a_slab_atom_Å": 0.19, "wavenumbers_cm-1": "101i 76 110 142 188 211 251 278 294 322 350 467 486 510 660 826 887 889 1019 1068 1114 1122 1156 1204 1382 1405 1414 1429 1431 1436 1449 2110 2129 2894 2904 2958 2967 2992 3003", "structure_Å": "C1 0.00 0.00 2.72; H2 0.99 -0.03 2.25; H3 0.06 -0.47 3.71; H4 -0.29 1.06 2.84; N5 -0.98 -0.72 1.89; C6 -2.27 -0.80 2.58; H7 -3.01 -1.33 1.96; H8 -2.15 -1.35 3.53; H9 -2.67 0.21 2.81; Si10 -0.26 -3.02 1.55; H11 -1.73 -3.22 1.74; H12 0.46 -3.20 2.85; H13 0.03 -4.60 0.96; Si(s) -0.99 -0.29 0.08; Mo(s) 0.34 -4.29 -0.84; Si(s) 1.00 -1.82 -0.01"}}, "notes": ["Past the top further bonds part, to give N(CH3)2* + SiH2* + H*, so the path doesn't end at the equation's products, and any backward rate follows only from detailed balance."], "run_times": ["a search for a fragment's poses with the learned potential PET-MAD (67 atoms): 1,141 s on 16 vCPUs (Intel Xeon).", "a search for a step's saddles with the learned potential PET-MAD (67 atoms): 1,770 s on 16 vCPUs (Intel Xeon).", "rev-vdW-DF2 search for a saddle and its ends in our DFT code, with the learned potential PET-MAD choosing the steps (67 atoms): 465 s on 16 vCPUs (AMD EPYC).", "rev-vdW-DF2 relaxation of a slab in our DFT code (54 atoms): 20 s on 16 vCPUs (AMD EPYC).", "rev-vdW-DF2 single point on a slab in our DFT code, with a search for lower electronic states, 3 runs (54 to 67 atoms): 17 to 285 s each on 16 vCPUs (AMD EPYC, Intel Xeon).", "r²SCAN+rVV10 single point on a slab in our DFT code, with a search for lower electronic states, 2 runs (54 to 67 atoms): 51 to 178 s each on 16 vCPUs (AMD EPYC, Intel Xeon).", "optB88-vdW single point on a slab in our DFT code, with a search for lower electronic states, 2 runs (54 to 67 atoms): 41 to 83 s each on 16 vCPUs (Intel Xeon).", "RPBE single point on a slab in our DFT code, with a search for lower electronic states, 2 runs (54 to 67 atoms): 41 to 53 s each on 16 vCPUs (Intel Xeon).", "searches for saddles and their ends with a learned potential, and not DFT (67 atoms): 29 s on one shared H100.", "rev-vdW-DF2 force constants of an adsorbate by finite differences in our DFT code, 3 runs (67 atoms): 246 to 580 s each on 16 vCPUs (AMD EPYC, Intel Xeon)."]}